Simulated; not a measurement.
{"series": "Ga in the voids of amorphous Ta–Si–N with about 2.5 to 3 Ta to each Si", "what_changes": "the share of N", "about": "These values are gathered from the members' own records, and the series may have further members that aren't given here. A pair of members is compared in the methods that have both. The methods disagree on it if two put it in opposite orders, each by more than any stated margin, and it's otherwise too close to tell if one is within that margin. Signs are counted likewise. A percentage is null where the mean size is within the margin. Agreement between methods doesn't show that they're right.", "quantities": [{"quantity": "the mean solution energy of an extra atom that was put into a void, against its element, in eV", "methods_and_checks": ["Plane-wave PAW DFT, on paths that a learned potential proposed, in cells of 100 to 120 atoms that learned potentials quenched. The other methods are single points on them, and PBEsol's and RPBE's are scaled to their own volumes. This missed its check. It rests on three loose measurements of Cu's activation energy, with a mark of 25% on average. The last probably includes the energy of solution, and our mean top over the element is 58% under it. We found no value that we could use for amorphous Ta–N, Ta–Si–N, Ti–Si–N, W–N or a carbide. In 32 scored cases in metallic glasses the same barrier was on average 53% off, and too low in all. So these single hops' barriers and rates shouldn't be taken for those of long-range diffusion. No solution energy was checked. Sites differ, so in nitrides and carbides a case's mean solution energy has a standard error of about 0.24 eV (34% of its typical size), and its mean barrier one of 0.23 eV (18%). In other hosts those are 0.16 eV (26%) and 0.18 eV (16%)."], "members": [{"member": "amorphous Ta₇₅Si₂₅", "note": "In 1 of 6 places it took a host atom's site. Its record has doubts on 1 of 6 places.", "r²SCAN": 0.89, "PBEsol": 0.8, "RPBE": 0.98}, {"member": "amorphous Ta₅₀Si₂₀N₃₀", "note": "In 2 of 6 places it took a host atom's site. Its record has doubts on 1 of 6 places.", "r²SCAN": 0.74, "PBEsol": 0.6, "RPBE": 0.8}, {"member": "amorphous Ta₃₆Si₁₄N₅₀", "note": "Its record has doubts on 3 of 6 places.", "r²SCAN": 0.93, "PBEsol": 0.53, "RPBE": 1.08}], "agreement": {"margin": 0.05, "all methods": {"on_each_member's_sign": {"agree": 3, "disagree": 0}, "on_each_pair's_order": {"agree": 1, "disagree": 2}}, "PBEsol against r²SCAN": {"on_each_member's_sign": {"agree": 3, "disagree": 0}, "on_each_pair's_order": {"agree": 1, "disagree": 1, "too_close_to_tell": 1}, "mean_difference": -0.21, "mean_absolute_difference_as_percent_of_the_mean_size": 24.6, "mean_absolute_difference_in_changes_between_members_as_percent_of_their_mean_size": 163.2}, "RPBE against r²SCAN": {"on_each_member's_sign": {"agree": 3, "disagree": 0}, "on_each_pair's_order": {"agree": 2, "disagree": 0, "too_close_to_tell": 1}, "mean_difference": 0.1, "mean_absolute_difference_as_percent_of_the_mean_size": 11.7, "mean_absolute_difference_in_changes_between_members_as_percent_of_their_mean_size": 47.4}}}, {"quantity": "the mean barrier of the lowest single hop that was found from where it came to rest, in eV", "methods_and_checks": ["Plane-wave PAW DFT, on paths that a learned potential proposed, in cells of 100 to 120 atoms that learned potentials quenched. The other methods are single points on them, and PBEsol's and RPBE's are scaled to their own volumes. This missed its check. It rests on three loose measurements of Cu's activation energy, with a mark of 25% on average. The last probably includes the energy of solution, and our mean top over the element is 58% under it. We found no value that we could use for amorphous Ta–N, Ta–Si–N, Ti–Si–N, W–N or a carbide. In 32 scored cases in metallic glasses the same barrier was on average 53% off, and too low in all. So these single hops' barriers and rates shouldn't be taken for those of long-range diffusion. No solution energy was checked. Sites differ, so in nitrides and carbides a case's mean solution energy has a standard error of about 0.24 eV (34% of its typical size), and its mean barrier one of 0.23 eV (18%). In other hosts those are 0.16 eV (26%) and 0.18 eV (16%)."], "members": [{"member": "amorphous Ta₇₅Si₂₅", "note": "In 1 of 6 places it took a host atom's site. Its record has doubts on 1 of 6 places.", "r²SCAN": 0.8, "PBEsol": 0.76, "RPBE": 0.74}, {"member": "amorphous Ta₅₀Si₂₀N₃₀", "note": "In 2 of 6 places it took a host atom's site. Its record has doubts on 1 of 6 places.", "r²SCAN": 1.41, "PBEsol": 1.44, "RPBE": 1.33}, {"member": "amorphous Ta₃₆Si₁₄N₅₀", "note": "Its record has doubts on 3 of 6 places.", "r²SCAN": 1.3, "PBEsol": 1.31, "RPBE": 1.15}], "agreement": {"margin": 0.05, "all methods": {"on_each_member's_sign": {"agree": 3, "disagree": 0}, "on_each_pair's_order": {"agree": 3, "disagree": 0}}, "PBEsol against r²SCAN": {"on_each_member's_sign": {"agree": 3, "disagree": 0}, "on_each_pair's_order": {"agree": 3, "disagree": 0}, "mean_difference": 0.0, "mean_absolute_difference_as_percent_of_the_mean_size": 2.3, "mean_absolute_difference_in_changes_between_members_as_percent_of_their_mean_size": 11.5}, "RPBE against r²SCAN": {"on_each_member's_sign": {"agree": 3, "disagree": 0}, "on_each_pair's_order": {"agree": 3, "disagree": 0}, "mean_difference": -0.0967, "mean_absolute_difference_as_percent_of_the_mean_size": 8.3, "mean_absolute_difference_in_changes_between_members_as_percent_of_their_mean_size": 14.8}}}, {"quantity": "the mean energy at that hop's top, against the guest's element, in eV", "methods_and_checks": ["Plane-wave PAW DFT, on paths that a learned potential proposed, in cells of 100 to 120 atoms that learned potentials quenched. The other methods are single points on them, and PBEsol's and RPBE's are scaled to their own volumes. This missed its check. It rests on three loose measurements of Cu's activation energy, with a mark of 25% on average. The last probably includes the energy of solution, and our mean top over the element is 58% under it. We found no value that we could use for amorphous Ta–N, Ta–Si–N, Ti–Si–N, W–N or a carbide. In 32 scored cases in metallic glasses the same barrier was on average 53% off, and too low in all. So these single hops' barriers and rates shouldn't be taken for those of long-range diffusion. No solution energy was checked. Sites differ, so in nitrides and carbides a case's mean solution energy has a standard error of about 0.24 eV (34% of its typical size), and its mean barrier one of 0.23 eV (18%). In other hosts those are 0.16 eV (26%) and 0.18 eV (16%)."], "members": [{"member": "amorphous Ta₇₅Si₂₅", "note": "In 1 of 6 places it took a host atom's site. Its record has doubts on 1 of 6 places.", "r²SCAN": 1.69, "PBEsol": 1.56, "RPBE": 1.71}, {"member": "amorphous Ta₅₀Si₂₀N₃₀", "note": "In 2 of 6 places it took a host atom's site. Its record has doubts on 1 of 6 places.", "r²SCAN": 2.16, "PBEsol": 2.04, "RPBE": 2.13}, {"member": "amorphous Ta₃₆Si₁₄N₅₀", "note": "Its record has doubts on 3 of 6 places.", "r²SCAN": 2.24, "PBEsol": 1.84, "RPBE": 2.23}], "agreement": {"margin": 0.05, "all methods": {"on_each_member's_sign": {"agree": 3, "disagree": 0}, "on_each_pair's_order": {"agree": 2, "disagree": 1}}, "PBEsol against r²SCAN": {"on_each_member's_sign": {"agree": 3, "disagree": 0}, "on_each_pair's_order": {"agree": 2, "disagree": 1}, "mean_difference": -0.217, "mean_absolute_difference_as_percent_of_the_mean_size": 10.7, "mean_absolute_difference_in_changes_between_members_as_percent_of_their_mean_size": 50.9}, "RPBE against r²SCAN": {"on_each_member's_sign": {"agree": 3, "disagree": 0}, "on_each_pair's_order": {"agree": 3, "disagree": 0}, "mean_difference": -0.00667, "mean_absolute_difference_as_percent_of_the_mean_size": 1.0, "mean_absolute_difference_in_changes_between_members_as_percent_of_their_mean_size": 9.1}}}]}